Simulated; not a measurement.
{"formula": "Cs2Bi2US6", "space_group": "C2/m", "property": "magnetic ground state among collinear orders", "method": {"name": "r²SCAN+rVV10", "program": "dft", "known_error": "On compounds of Ce, Yb and the actinides in our tests, it told rightly whether a magnet has a net moment or is an antiferromagnet in 29 of 41, and gave moments to 30 of 43 that have no magnetic order. Its competing phases and elements may have used any of our builds. Put on one zero, their energies agreed within 0.13 meV per atom in nine of ten, but about one magnetic run in fifty ended in another state."}, "notes": ["The moments are spins alone, and a site's is that within a sphere whose radius is about 0.4 of its atom's shortest bond.", "The values with spin–orbit coupling rest on a further run, with no atom moved and the spins started along c. All the others leave it out. A small change in an actinide's spin doesn't show that the coupling matters little.", "A partly filled 5f shell has several states in r²SCAN, and a calculation can end in one that is up to 0.1 eV per atom above the lowest, with another gap and another ranking of the magnetic orders.", "The moments on uranium are the spins alone, without the orbital moment, which opposes the spin and is usually as large or larger. The real moments on uranium, and their order, may be quite different, or they may vanish.", "r²SCAN puts the filled 5f levels of uranium too high and the empty ones too low, so the real gap may be much wider than r²SCAN's.", "The ground state's two gaps alone don't show whether spin–orbit coupling has inverted the bands.", "With spin–orbit coupling a gap in r²SCAN+rVV10 is usually too narrow, unless the bands are inverted, so it needn't be nearer the real one than the gap without."], "caution": "Some of these results are doubtful; see the notes after them.", "structure": {"cell": {"a": 7.088, "b": 12.218, "c": 8.525, "beta": 106.63}, "sites": [["Cs", "4g", 0, 0.1705, 0], ["Bi", "4h", 0, 0.3325, 0.5], ["U", "2c", 0, 0, 0.5], ["S", "4i", 0.2581, 0, 0.317], ["S", "8j", 0.2261, 0.1611, 0.6847]], "relaxed_in": "r²SCAN+rVV10", "starting_structure": "a calculated one from the Alexandria database"}, "values": {"magnetic_order": "antiferromagnetic", "kind_of_order_is_decided_in_this_method": true, "net_moment_μB_per_formula_unit": 0.0, "site_moments_μB": {"U": [1.92, -1.92]}, "with_spin_orbit": {"sizes_of_spin_moments_μB": {"U": 1.77}}, "without_it_on_the_same_k_points": {"sizes_of_spin_moments_μB": {"U": 1.92}}, "list_of_orders": [{"order": "the ground state's order (spins opposed in all of the U–U pairs at 7.06 Å, none at 7.09 Å and none at 8.52 Å)", "energy_meV_per_magnetic_atom": -0.9}, {"order": "spins opposed in all of the U–U pairs at 7.06 Å, none at 7.09 Å and all at 8.52 Å", "energy_meV_per_magnetic_atom": -0.9}, {"order": "spins opposed in half of the U–U pairs at 7.06 Å, all at 7.09 Å and all at 8.52 Å", "energy_meV_per_magnetic_atom": -0.8}, {"order": "spins opposed in half of the U–U pairs at 7.06 Å, all at 7.09 Å and none at 8.52 Å", "energy_meV_per_magnetic_atom": -0.8}, {"order": "parallel spins", "energy_meV_per_magnetic_atom": 0}]}, "ground_state": {"method": "r²SCAN+rVV10", "program": "dft", "energy_above_hull_meV_per_atom": 0}, "notes_on_the_results": {"notes": ["By their coarse meshes of k-points, the list's energies can be several meV off.", "Spins are opposed in all of the U–U pairs at 7.06 Å and in none at 7.09 Å. The spins form alternating (010) layers, 6.1 Å apart. With its spins parallel, the net moment is 2.00 μB per formula unit, which counts the spin outside the spheres too. The spins lie 7.1 Å or more apart and hardly couple, so they would be paramagnetic at all but the lowest temperatures.", "This is the lowest state found from seven collinear starts. The list's distances and energies, per U, are from rougher runs with fewer k-points, on the structure relaxed from parallel spins. With the full k-points, and relaxed only where that promised a gain, this state lies 0.9 meV per U below parallel spins. Relaxing this order promised next to no gain, so its structure is the one to which the parallel start relaxed. The list leaves out further states, from 0.0 up."]}}